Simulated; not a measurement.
{"property": "hyperfine couplings of a paramagnetic defect, as ESR and ENDOR would see them", "host": "α-Al₂O₃", "formula": "Al2O3", "defect": "Cl on a site of O next to Ga on a site of Al", "symbol": "Cl_O–Ga_Al", "charge": 2, "spin_S": "1/2", "method": "Every coupling is calculated by DFT, and not measured, in the plane-wave PAW program VASP 6.6.1 (a patched build), with the tensors as in Szász, Hornos, Marsman and Gali (Phys. Rev. B 88, 075202). Each is under its method's name: the screened hybrid HSE06; DD-PBE0, an unscreened hybrid with a share of 1/ε∞ = 0.322 of exact exchange (with ε∞ from r²SCAN in our DFT code); the meta-GGA r²SCAN; or the GGA PBEsol. With less exact exchange a trapped carrier tends to spread further. The cell has 190 sites, on r²SCAN's lattice from our DFT code, with the Γ point alone, a cutoff of 405 eV and the PAW files Al_GW, Cl_GW, Ga_d_GW and O. The starting structure and the spin came from an earlier search over sites, shapes and spins, in r²SCAN and HSE06 in our DFT code. HSE06 relaxed it at that spin, aiming at forces under 0.05 eV/Å. Each method was then made self-consistent at that one structure and spin, from HSE06's orbitals. The contact term includes VASP's perturbative term for the core's polarisation at O, which VASP finds with a GGA's potential in every method. It leaves out the frozen core's polarisation at Al, Cl and Ga. The calculation is scalar-relativistic, with no spin–orbit coupling, and so has no g shift and no orbital term. It has no vibrations either. Nuclear spins, moments and abundances are from EasySpin's table, after Stone (IAEA INDC(NDS)-0658 and 0650).", "lab_check": "For nuclei other than transition-metal guests' own, the method passed its check against 73 measured couplings of 45 centres: HSE06's median error in a coupling's size was 7%, with 65 within 30%. DD-PBE0's was 7%, r²SCAN's 10% and PBEsol's 19%. HSE06's median error in 16 measured quadrupole couplings' sizes was 8%, and 58 of 71 centres had the point group of their source's model. Signs weren't checked, and many of the measured values were read from abstracts or from others' tables. Another 8 measured centres have no finished calculation.", "known_error": "In tests in HSE06 on a few centres, the largest coupling of the atom with the most spin changed by up to 7% in a cell twice as large (5 centres, in SiC, AlN, Si₃N₄ and HfO₂), by up to 3% with a higher cutoff and finer grids (9 centres), and by under 1% when relaxed further (10). In the first two of those tests, weaker couplings changed by up to 11% and 6%. All of those were at the Γ point. For five more centres in smaller cells of InGaZnO₄, In₂O₃ and ZnO, three of them at a mean-value point, the higher cutoff and finer grids changed none by over 4%. In narrower gaps the spin reaches further, and the errors are larger: for Se⁺ in Si, in PBEsol, 512 sites on a mesh changed the nearest Si's coupling by about 20%, and a weaker one by over a factor of two. Each PAW file was tested on a few small radicals or free ions, against all-electron X2C in PySCF in the same functional, with the coupling's operator by our own code. Each isotope below has VASP's error in a for the worst test with s-like spin, and for the worst with pure p or d spin, whose a comes from polarisation alone, where there was such a test. Those errors are percentages of the all-electron HSE06 value, and a positive one lies on the side away from zero. With p or d spin, much of r²SCAN's and PBEsol's difference from HSE06 in a is this error in the core's treatment, so b and the atoms' spins compare the functionals more fairly. The field gradients weren't tested in that way. Quadrupole couplings of B, Zn, Ga, Ge and In may be somewhat off. Searching 61 defects again, with three times the random moves, found a lower state at 7 of their 183 stable charges (4%).", "definitions": "Couplings are for H = S·A·I, with the state's whole spin S, and include the sign of the isotope's magnetic moment. The isotropic part a is the contact term. The axial part b is half of the dipolar principal value of largest size, so an axial tensor has a + 2b along its axis and a − b across it. At g = 2, 28.0 MHz splits a line by 1 mT. Vzz is the electric field gradient's principal value of largest size, and η is |Vxx − Vyy|/|Vzz|. In the methods other than HSE06, b and Vzz are from the principal values whose axes lie nearest to HSE06's. An atom's spin is the net spin, in electrons, of all the space that is nearer to it than to any other atom, so a vacancy's is shared among its neighbours. The parts by angular momentum are those within its PAW sphere, which misses much of a diffuse orbital and can take in some of a neighbour's. Places are in Å from the defect's middle. They and the axes are in the Cartesian frame of the primitive cell below. A small v is a vacancy.", "notes": ["A list of an atom's neighbours stops at twelve, so more can lie within its range of lengths.", "The quadrupole coupling of Al may be somewhat too small, through its PAW file."], "structure_in_HSE06": {"in_words": "One Ga lies 0.40 Å from a 6-fold site of Al, with 4 O at 1.80 to 2.11 Å and 1 Cl at 2.33 Å. One Cl lies on a 4-fold site of O, with 3 Al at 2.14 to 2.27 Å, 1 Ga at 2.33 Å and 8 O at 2.61 to 2.77 Å. Those two atoms are 2.33 Å apart.", "atoms_as_element_x_y_z_spin": ["Ga 0.47 0.65 -0.84 0.00", "Cl -0.47 -0.65 0.84 0.01", "O 1.28 2.18 -1.33 0.01", "O 1.14 -0.95 -1.40 0.00", "O -1.34 0.81 -1.31 0.01", "O 1.72 0.76 0.85 0.03", "Al -2.36 -0.72 1.85 0.00", "Al 0.44 -2.36 -0.15 0.00", "Al 0.36 0.81 2.37 0.00", "O -0.54 2.10 1.12 0.60", "O -1.15 3.39 2.96 0.32"]}, "spin_on_all_atoms_by_element": {"HSE06": {"Al": -0.02, "Cl": 0.01, "Ga": 0.0, "O": 1.02}, "DD-PBE0": {"Al": -0.03, "Cl": 0.01, "Ga": 0.0, "O": 1.02}, "r²SCAN": {"Al": -0.02, "Cl": 0.01, "Ga": 0.0, "O": 1.01}, "PBEsol": {"Al": -0.01, "Cl": 0.01, "Ga": 0.0, "O": 1.0}}, "isotopes": {"⁶⁹Ga": {"I": "3/2", "γ/2π_MHz/T": 10.248, "Q_barn": 0.171, "natural_abundance_percent": 60.108, "tests_on_radicals": {"with s-like spin": {"all_electron_a_in_HSE06_MHz": 1783, "VASP's_error_percent": {"HSE06": -1, "r²SCAN": -3, "PBEsol": 0}}, "with pure p spin": {"all_electron_a_in_HSE06_MHz": -310, "VASP's_error_percent": {"HSE06": 22, "r²SCAN": 31, "PBEsol": 5}}, "VASP's_error_in_b_in_HSE06_percent": -2}}, "³⁵Cl": {"I": "3/2", "γ/2π_MHz/T": 4.177, "Q_barn": -0.0817, "natural_abundance_percent": 75.78, "tests_on_radicals": {"with s-like spin": {"all_electron_a_in_HSE06_MHz": 75.1, "VASP's_error_percent": {"HSE06": 2, "r²SCAN": -10, "PBEsol": 9}}, "with pure p spin": {"all_electron_a_in_HSE06_MHz": -17.0, "VASP's_error_percent": {"HSE06": -28, "r²SCAN": 82, "PBEsol": -97}}, "VASP's_error_in_b_in_HSE06_percent": 0}}, "¹⁷O": {"I": "5/2", "γ/2π_MHz/T": -5.774, "Q_barn": -0.0256, "natural_abundance_percent": 0.038, "tests_on_radicals": {"with s-like spin": {"all_electron_a_in_HSE06_MHz": -275, "VASP's_error_percent": {"HSE06": 3, "r²SCAN": 15, "PBEsol": 6}}, "with pure p spin": {"all_electron_a_in_HSE06_MHz": -58.8, "VASP's_error_percent": {"HSE06": 5, "r²SCAN": 69, "PBEsol": 19}}, "VASP's_error_in_b_in_HSE06_percent": 2}}, "²⁷Al": {"I": "5/2", "γ/2π_MHz/T": 11.103, "Q_barn": 0.1466, "natural_abundance_percent": 100.0, "tests_on_radicals": {"with s-like spin": {"all_electron_a_in_HSE06_MHz": 640, "VASP's_error_percent": {"HSE06": -1, "r²SCAN": -5, "PBEsol": 0}}, "with pure p spin": {"all_electron_a_in_HSE06_MHz": -118, "VASP's_error_percent": {"HSE06": 4, "r²SCAN": 11, "PBEsol": -4}}, "VASP's_error_in_b_in_HSE06_percent": 0}}}, "about_the_shells": "No symmetry was imposed on the runs. The approximate point group has those of the crystal's operations that keep the nearby atoms within 0.07 Å (0.2 Å in a flexible network, if its bonds match), and the main spins and their couplings within 15%, in HSE06 or on a mesh if one was run. Spins and tensors are averaged over it, since the supercell and its k-point often have less symmetry than the defect. Where they split like nuclei by more than that, the group found is too low. A shell is the nuclei of one element that lie about as far from the defect's middle and whose principal values match within about 5% of the largest, by symmetry or by chance. Its values are their mean, and its place, neighbours and axis are those of one of them. Only the defect's own atoms, those with the most spin and the most strongly coupled are given, and none that lies nearly as close to the defect's image in the next cell. The values are for one frozen structure, whose spin can be gathered on fewer atoms than ESR finds. A real centre that hops or tunnels between like distortions shows their average, and one on another of the host's sites may differ.", "approximate_point_group": "C1", "shells": [{"nucleus": "⁶⁹Ga", "count": 1, "role": "the defect's own", "place_Å": "0.47 0.65 -0.84", "from_the_nearest_atom_with_the_most_spin_Å": 2.63, "neighbours": "4 O at 1.80 to 2.11 Å and 1 Cl at 2.33 Å", "spin_on_each_atom": {"HSE06": 0.0, "DD-PBE0": 0.0, "r²SCAN": 0.0, "PBEsol": 0.001}, "spin_in_its_sphere_in_HSE06": {"s": -0.001, "p": -0.002, "d": 0.002}, "isotropic_a_MHz": {"HSE06": -19.8, "DD-PBE0": -21.6, "r²SCAN": -18.8, "PBEsol": -11.0}, "axial_b_MHz": {"HSE06": 0.57, "DD-PBE0": 0.59, "r²SCAN": 0.49, "PBEsol": 0.71}, "principal_values_in_HSE06_MHz": [-20.6, -20.2, -18.7], "axis_of_b_in_HSE06": "-0.47 0.65 0.60", "quadrupole_coupling_eQVzz/h_MHz": {"HSE06": 47.2, "DD-PBE0": 47.8, "r²SCAN": 45.9, "PBEsol": 44.9}, "η_in_HSE06": 0.58}, {"nucleus": "³⁵Cl", "count": 1, "role": "the defect's own", "place_Å": "-0.47 -0.65 0.84", "from_the_nearest_atom_with_the_most_spin_Å": 2.76, "neighbours": "3 Al at 2.14 to 2.27 Å and 1 Ga at 2.33 Å", "spin_on_each_atom": {"HSE06": 0.006, "DD-PBE0": 0.005, "r²SCAN": 0.006, "PBEsol": 0.009}, "spin_in_its_sphere_in_HSE06": {"p": 0.006}, "isotropic_a_MHz": {"HSE06": -0.31, "DD-PBE0": -0.21, "r²SCAN": -0.33, "PBEsol": -0.25}, "axial_b_MHz": {"HSE06": 1.79, "DD-PBE0": 1.71, "r²SCAN": 1.88, "PBEsol": 2.31}, "principal_values_in_HSE06_MHz": [3.26, -2.15, -2.05], "axis_of_b_in_HSE06": "-0.06 0.99 -0.12", "quadrupole_coupling_eQVzz/h_MHz": {"HSE06": 14.0, "DD-PBE0": 14.0, "r²SCAN": 13.6, "PBEsol": 13.8}, "η_in_HSE06": 0.61}, {"nucleus": "¹⁷O", "count": 1, "role": "the one with the most spin in HSE06", "place_Å": "-0.54 2.10 1.12", "neighbours": "3 Al at 1.86 to 2.01 Å", "spin_on_each_atom": {"HSE06": 0.605, "DD-PBE0": 0.644, "r²SCAN": 0.536, "PBEsol": 0.455}, "spin_in_its_sphere_in_HSE06": {"s": 0.011, "p": 0.507}, "isotropic_a_MHz": {"HSE06": -51.8, "DD-PBE0": -58.5, "r²SCAN": -77.8, "PBEsol": -27.3}, "core's_part_of_a_in_HSE06_MHz": 81.6, "axial_b_MHz": {"HSE06": -96.6, "DD-PBE0": -103, "r²SCAN": -86.1, "PBEsol": -71.1}, "principal_values_in_HSE06_MHz": [-245, 45.0, 44.6], "axis_of_b_in_HSE06": "-0.55 0.38 0.75", "quadrupole_coupling_eQVzz/h_MHz": {"HSE06": -9.76, "DD-PBE0": -10.6, "r²SCAN": -8.28, "PBEsol": -6.47}, "η_in_HSE06": 0.28}, {"nucleus": "¹⁷O", "count": 1, "place_Å": "-1.15 3.39 2.96", "from_the_nearest_atom_with_the_most_spin_Å": 2.34, "neighbours": "4 Al at 1.90 to 2.10 Å", "spin_on_each_atom": {"HSE06": 0.317, "DD-PBE0": 0.3, "r²SCAN": 0.313, "PBEsol": 0.294}, "spin_in_its_sphere_in_HSE06": {"s": 0.008, "p": 0.275}, "isotropic_a_MHz": {"HSE06": -42.4, "DD-PBE0": -46.5, "r²SCAN": -53.0, "PBEsol": -23.8}, "core's_part_of_a_in_HSE06_MHz": 44.9, "axial_b_MHz": {"HSE06": -53.4, "DD-PBE0": -51.1, "r²SCAN": -52.2, "PBEsol": -47.2}, "principal_values_in_HSE06_MHz": [-149, 11.1, 10.9], "axis_of_b_in_HSE06": "-0.16 0.61 0.77", "quadrupole_coupling_eQVzz/h_MHz": {"HSE06": -3.88, "DD-PBE0": -3.59, "r²SCAN": -3.69, "PBEsol": -3.16}, "η_in_HSE06": 0.39}, {"nucleus": "²⁷Al", "count": 1, "place_Å": "0.40 3.58 1.73", "from_the_nearest_atom_with_the_most_spin_Å": 1.86, "neighbours": "6 O at 1.81 to 2.02 Å", "spin_on_each_atom": {"HSE06": -0.009, "DD-PBE0": -0.011, "r²SCAN": -0.008, "PBEsol": -0.004}, "spin_in_its_sphere_in_HSE06": {"s": -0.003, "p": -0.005, "d": -0.002}, "isotropic_a_MHz": {"HSE06": -27.6, "DD-PBE0": -30.0, "r²SCAN": -22.4, "PBEsol": -17.8}, "axial_b_MHz": {"HSE06": 0.83, "DD-PBE0": 0.93, "r²SCAN": 0.55, "PBEsol": 0.44}, "principal_values_in_HSE06_MHz": [-28.5, -28.3, -25.9], "axis_of_b_in_HSE06": "0.26 0.78 0.57", "quadrupole_coupling_eQVzz/h_MHz": {"HSE06": -3.24, "DD-PBE0": -3.23, "r²SCAN": -3.22, "PBEsol": -3.47}, "η_in_HSE06": 0.92}, {"nucleus": "²⁷Al", "count": 1, "place_Å": "-2.12 2.08 0.00", "from_the_nearest_atom_with_the_most_spin_Å": 1.94, "neighbours": "6 O at 1.83 to 1.98 Å", "spin_on_each_atom": {"HSE06": -0.004, "DD-PBE0": -0.004, "r²SCAN": -0.004, "PBEsol": -0.002}, "spin_in_its_sphere_in_HSE06": {"s": -0.002, "p": -0.003}, "isotropic_a_MHz": {"HSE06": -13.0, "DD-PBE0": -13.7, "r²SCAN": -13.0, "PBEsol": -10.8}, "axial_b_MHz": {"HSE06": 0.83, "DD-PBE0": 0.85, "r²SCAN": 0.67, "PBEsol": 0.63}, "principal_values_in_HSE06_MHz": [-13.9, -13.8, -11.4], "axis_of_b_in_HSE06": "0.75 0.10 0.66", "quadrupole_coupling_eQVzz/h_MHz": {"HSE06": 2.89, "DD-PBE0": 3.08, "r²SCAN": 2.43, "PBEsol": 2.12}, "η_in_HSE06": 1.0}, {"nucleus": "¹⁷O", "count": 1, "place_Å": "1.72 0.76 0.85", "from_the_nearest_atom_with_the_most_spin_Å": 2.64, "neighbours": "3 Al at 1.87 to 2.04 Å and 1 Ga at 2.11 Å", "spin_on_each_atom": {"HSE06": 0.026, "DD-PBE0": 0.024, "r²SCAN": 0.033, "PBEsol": 0.036}, "spin_in_its_sphere_in_HSE06": {"s": 0.001, "p": 0.024}, "isotropic_a_MHz": {"HSE06": -3.88, "DD-PBE0": -4.28, "r²SCAN": -5.34, "PBEsol": -2.55}, "core's_part_of_a_in_HSE06_MHz": 3.88, "axial_b_MHz": {"HSE06": -4.98, "DD-PBE0": -4.68, "r²SCAN": -5.99, "PBEsol": -6.15}, "principal_values_in_HSE06_MHz": [-13.8, 1.13, 1.06], "axis_of_b_in_HSE06": "0.87 -0.50 -0.03", "quadrupole_coupling_eQVzz/h_MHz": {"HSE06": 1.99, "DD-PBE0": 2.0, "r²SCAN": 1.88, "PBEsol": 1.8}, "η_in_HSE06": 0.91}, {"nucleus": "²⁷Al", "count": 1, "place_Å": "0.36 0.81 2.37", "from_the_nearest_atom_with_the_most_spin_Å": 2.01, "neighbours": "5 O at 1.77 to 2.04 Å and 1 Cl at 2.27 Å", "spin_on_each_atom": {"HSE06": -0.005, "DD-PBE0": -0.005, "r²SCAN": -0.005, "PBEsol": -0.003}, "spin_in_its_sphere_in_HSE06": {"s": -0.001, "p": -0.002, "d": -0.001}, "isotropic_a_MHz": {"HSE06": -9.29, "DD-PBE0": -9.59, "r²SCAN": -9.08, "PBEsol": -8.41}, "axial_b_MHz": {"HSE06": 0.77, "DD-PBE0": 0.8, "r²SCAN": 0.63, "PBEsol": 0.54}, "principal_values_in_HSE06_MHz": [-10.2, -9.88, -7.75], "axis_of_b_in_HSE06": "-0.47 0.78 -0.40", "quadrupole_coupling_eQVzz/h_MHz": {"HSE06": 7.29, "DD-PBE0": 7.39, "r²SCAN": 6.95, "PBEsol": 7.0}, "η_in_HSE06": 0.89}], "agreement_between_methods": {"about": "Each is against HSE06. The overlap is 1 − Σ|s − s′|/Σ(|s| + |s′|) over all atoms, and is 1 where their spins are the same. The counts and the mean are over the shells above that have a principal value of 5 MHz or more in HSE06, and the mean is of the changes' sizes, in the principal value whose axis lies nearest to that of HSE06's largest.", "DD-PBE0": {"overlap_of_the_atoms'_spins": 0.96, "shells_with_the_same_sign_of_a": "7 of 7", "same_strongest_shell": true, "mean_change_in_the_largest_principal_value_percent": 5}, "r²SCAN": {"overlap_of_the_atoms'_spins": 0.93, "shells_with_the_same_sign_of_a": "7 of 7", "same_strongest_shell": true, "mean_change_in_the_largest_principal_value_percent": 9}, "PBEsol": {"overlap_of_the_atoms'_spins": 0.83, "shells_with_the_same_sign_of_a": "7 of 7", "same_strongest_shell": true, "mean_change_in_the_largest_principal_value_percent": 24}}, "host_crystal": {"space_group": "R-3c", "primitive_cell_Å": ["-4.7596 0.0000 0.0000", "2.3798 -4.1219 0.0000", "-2.3798 1.3740 4.3321"], "supercell_matrix": [[-2, -3, -1], [0, 2, -1], [3, 0, -1]], "nearest_image_Å": 12.7}, "run_times": ["a rough start in PBEsol or PBEsol+U, an HSE06 relaxation, and the couplings in HSE06 and then in the three other methods, in VASP (190 atoms): 5,824 s on 16 vCPUs (AMD EPYC)."]}